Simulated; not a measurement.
{"material": "amorphous SiO₂/largely crystalline HfO₂ with an oxide layer of 50% B and 50% V", "family": "dipole layers between amorphous silica and largely crystalline hafnia", "design": {"dopant": "B", "codopant": "V", "share": 50}, "added_cations_1e14_per_cm2": {"B": 3.63, "V": 3.63}, "method": "Learned potentials made this structure. NEP89 quenched the two films, and PET-MAD relaxed them, and then, with every mass set to 25 u, melted the middle of the stack at 5000 K, held it at 3200 K for 4.5 ps, cooled it to 1400 K in 9 ps and then to 100 K, and relaxed it. r²SCAN at 500 eV (PAW, Γ point, dipole correction) then relaxed it for up to 12 steps, towards 0.12 eV/Å. Atoms tagged 0 stayed where the potentials put them, and those tagged 2 moved as one body. The undoped stacks' and crystalline oxides' values were calculated beforehand in the DFT code, with the same PAW files. A threshold shift is the vacuum step of a blank, which is the same stack with a layer of HfO₂, less this stack's.", "check_against_measurements": "This method missed its check: for six elements, differences between mean shifts were 0.32 V off, where 0.25 was allowed and predicting no change gives 0.44. That supports a large change's direction, and not its size. The other quantities are unchecked. No measured shift was compared for B. No measured shift was compared for V.", "limits": "There is no silicon channel, gate metal or fixed charge, and the layer was put at the interface by hand. The potentials have no explicit long-range electrostatics. PET-MAD's energies favour large dipoles more than r²SCAN's do, so it probably exaggerates differences between layers. The slab's free faces can set its gap. The melt's height is fixed by an assumed volume for each oxide, which the added thickness mostly repeats.", "note": "This is one small glass. Its step scatters from glass to glass by 0.6 to 1.2 V, depending on the layer, so only the mean of many is a prediction. A state's shares are as the DFT code divides it among the atoms, and another division would give other shares.", "zero_of_the_shifts": "The blank only adds HfO₂ to HfO₂, which should shift nothing, yet its vacuum step lies 0.26 ± 0.05 V from that of the stack with no layer, for an unknown cause. So the zero of these shifts is unsure by about that much, and those from the blank were mostly more negative than the measured ones. This layer's mean shift is negative from the blank and positive from the stack with no layer, so the calculation doesn't show which way it moves a threshold.", "threshold_shift_of_all_cells_V": {"mean": -0.164, "standard_error": 0.074, "cells": 119, "mean_from_the_stack_with_no_layer": 0.111}, "r2SCAN": {"vacuum_step_hafnia_less_silica_eV": -1.095, "slab_gap_eV": 1.762, "highest_filled_state_shares": {"O": 0.94, "Si": 0.0, "Hf": 0.04, "B": 0.01, "V": 0.01}, "lowest_empty_state_shares": {"O": 0.25, "Si": 0.0, "Hf": 0.02, "B": 0.0, "V": 0.73}, "threshold_shift_V": -0.333, "largest_force_left_eV_per_angstrom": 0.805, "dopants": {"B": {"effective_coordination_number": 2.97, "oxygen_bond_angstrom": 1.371, "share_of_its_oxygens_on_Si": 0.1, "share_of_its_oxygens_on_Hf": 0.4}, "V": {"effective_coordination_number": 3.82, "oxygen_bond_angstrom": 1.706, "share_of_its_oxygens_on_Si": 0.07, "share_of_its_oxygens_on_Hf": 0.57}}, "Si_O_Si_bridges": 47, "oxygens_on_one_Si": 2, "O_O_bonds": 0}, "structure_from_the_learned_potentials": {"cell_angstrom": [10.5, 10.5, 29.0], "elements": "O Si Si Si O O O Si O O O Si Si O Si O Si Si Si O Si O O Si O O O Si Si O O O O O Si O O Si O O Si O O O O Si O O Si O O O O Si O Si O O O Si Si O O Si O O O O O O O O O O O O O O O Hf O O O Hf O O O Hf O O Hf O Hf O O O O Hf O O O Hf O O Hf O O Hf Hf Hf O O O Hf O Hf O O O O O Hf Hf Hf Hf O O O Hf Hf O O Hf O O O Hf Hf Hf O Hf O O O O O B V V V O O B O O O O O O B O B O O O V O O", "tags": "001111000001101110010001101001100011101001111100110101001111100011011110122121111112121212212111211222211221211221212212121221111222122211212221111111111111111111111111", "positions_angstrom": [[3.377, 3.662, 5.744], [4.443, 4.417, 6.728], [7.293, 6.733, 8.819], [4.25, 1.002, 11.986], [7.783, 6.93, 12.633], [1.537, 6.364, 11.455], [4.053, 10.207, 8.193], [3.452, 9.07, 7.19], [10.32, 10.194, 5.558], [0.429, 7.787, 6.841], [9.6, 4.135, 7.056], [3.683, 8.713, 11.782], [4.933, 10.035, 9.533], [0.727, 4.237, 5.1], [6.426, 3.045, 11.537], [4.503, 0.818, 10.394], [0.935, 7.828, 11.135], [1.226, 7.245, 8.189], [0.24, 4.218, 8.174], [0.298, 2.781, 11.728], [5.361, 7.169, 6.672], [0.87, 9.965, 8.013], [9.397, 2.346, 5.067], [8.586, 8.341, 12.486], [9.097, 10.491, 9.379], [4.699, 8.564, 6.286], [8.005, 2.655, 11.112], [9.644, 3.925, 5.469], [10.428, 0.563, 8.688], [2.085, 8.924, 11.497], [8.248, 8.022, 9.064], [4.219, 6.012, 6.605], [7.773, 5.666, 7.7], [6.551, 6.678, 5.68], [1.613, 2.117, 10.96], [5.467, 3.314, 10.256], [10.009, 3.706, 9.509], [0.819, 9.331, 6.512], [5.543, 1.958, 12.423], [2.749, 7.837, 8.028], [1.814, 3.294, 5.947], [7.927, 5.091, 15.771], [2.679, 1.526, 12.082], [2.24, 5.117, 16.343], [6.637, 4.472, 12.334], [2.955, 5.916, 12.112], [6.019, 4.172, 6.335], [0.948, 5.666, 8.286], [7.933, 9.46, 9.762], [6.522, 10.048, 9.246], [9.992, 1.498, 7.434], [10.114, 8.105, 12.019], [1.41, 1.772, 5.537], [3.988, 3.898, 9.878], [2.364, 9.515, 6.062], [7.235, 5.285, 6.19], [3.835, 7.258, 12.481], [2.587, 3.107, 10.123], [0.597, 7.847, 9.564], [9.476, 3.461, 11.029], [7.655, 5.597, 11.733], [4.112, 3.984, 8.253], [5.928, 7.349, 8.2], [10.37, 1.303, 5.853], [7.132, 5.978, 10.239], [0.887, 1.152, 9.867], [1.483, 3.366, 7.545], [7.858, 9.268, 11.374], [4.514, 8.707, 10.377], [9.138, 4.917, 11.664], [3.799, 5.14, 10.947], [8.346, 4.826, 5.074], [10.264, 1.643, 18.425], [3.448, 5.327, 22.116], [10.447, 0.076, 22.112], [3.426, 9.93, 18.444], [6.947, 7.854, 21.925], [5.278, 3.916, 19.973], [7.312, 7.92, 15.555], [3.447, 8.221, 19.786], [5.318, 6.607, 20.237], [1.758, 1.367, 20.316], [8.512, 9.904, 16.13], [10.448, 3.853, 23.501], [1.674, 9.147, 20.07], [8.696, 2.559, 23.873], [8.619, 4.053, 19.888], [1.697, 1.19, 22.395], [8.957, 2.534, 16.489], [5.197, 7.812, 23.881], [3.448, 3.852, 23.498], [6.904, 6.7, 18.097], [5.199, 1.189, 22.395], [0.56, 7.013, 17.841], [0.305, 4.148, 18.03], [6.466, 2.6, 15.443], [3.446, 2.6, 21.912], [8.729, 0.305, 17.893], [5.098, 1.378, 20.139], [1.701, 4.999, 23.932], [3.447, 0.074, 22.109], [8.698, 6.445, 22.412], [1.697, 2.559, 23.866], [7.078, 1.469, 18.229], [1.855, 5.362, 18.539], [8.698, 10.256, 23.929], [10.448, 5.329, 22.12], [6.925, 7.896, 19.828], [10.447, 9.109, 23.508], [1.466, 0.206, 18.699], [3.538, 6.786, 18.386], [5.198, 2.558, 23.867], [10.44, 2.604, 21.914], [0.687, 2.621, 16.697], [5.198, 4.998, 23.931], [0.062, 7.895, 19.781], [10.439, 7.856, 21.926], [8.695, 7.813, 23.887], [0.584, 0.425, 16.6], [6.946, 2.602, 21.913], [3.519, 4.242, 18.284], [8.697, 1.192, 22.398], [7.071, 2.821, 19.815], [5.2, 6.441, 22.409], [6.949, 3.851, 23.5], [10.072, 9.572, 18.799], [5.246, 9.122, 20.008], [8.655, 1.484, 20.331], [5.438, 0.096, 18.588], [3.448, 9.107, 23.504], [6.95, 5.327, 22.117], [1.699, 10.254, 23.926], [10.3, 3.054, 19.866], [5.196, 10.254, 23.927], [1.695, 7.813, 23.879], [8.699, 5.0, 23.933], [5.128, 5.377, 18.588], [3.354, 2.75, 19.691], [6.948, 9.107, 23.507], [1.734, 3.976, 20.1], [1.698, 6.442, 22.409], [6.948, 0.074, 22.112], [3.445, 7.852, 21.924], [8.746, 7.097, 20.226], [1.327, 8.766, 16.491], [4.61, 1.854, 17.406], [1.316, 10.007, 15.903], [6.911, 6.447, 16.363], [1.385, 5.296, 14.956], [7.569, 3.487, 16.428], [8.552, 9.103, 13.91], [4.263, 9.99, 12.621], [8.135, 9.021, 15.207], [1.893, 2.215, 15.134], [7.308, 9.494, 18.68], [1.639, 6.616, 20.22], [0.234, 4.119, 15.074], [5.702, 10.356, 16.39], [2.5, 5.197, 13.504], [0.786, 7.525, 16.57], [6.754, 3.997, 17.862], [2.631, 1.154, 14.876], [2.184, 10.333, 14.919], [0.545, 6.836, 15.398], [5.378, 5.923, 16.245], [5.21, 1.382, 15.948], [4.008, 1.302, 14.679], [2.224, 2.024, 17.986]]}, "structure_after_r2SCAN": {"cell_angstrom": [10.5, 10.5, 29.0], "elements": "O Si Si Si O O O Si O O O Si Si O Si O Si Si Si O Si O O Si O O O Si Si O O O O O Si O O Si O O Si O O O O Si O O Si O O O O Si O Si O O O Si Si O O Si O O O O O O O O O O O O O O O Hf O O O Hf O O O Hf O O Hf O Hf O O O O Hf O O O Hf O O Hf O O Hf Hf Hf O O O Hf O Hf O O O O O Hf Hf Hf Hf O O O Hf Hf O O Hf O O O Hf Hf Hf O Hf O O O O O B V V V O O B O O O O O O B O B O O O V O O", "tags": "001111000001101110010001101001100011101001111100110101001111100011011110122121111112121212212111211222211221211221212212121221111222122211212221111111111111111111111111", "positions_angstrom": [[3.377, 3.662, 5.744], [4.443, 4.417, 6.728], [7.294, 6.738, 8.816], [4.214, 1.119, 11.902], [7.776, 6.96, 12.61], [1.672, 6.362, 11.664], [4.053, 10.207, 8.193], [3.452, 9.07, 7.19], [10.32, 10.194, 5.558], [0.429, 7.787, 6.841], [9.6, 4.135, 7.056], [3.712, 8.806, 11.802], [4.956, 10.089, 9.523], [0.727, 4.237, 5.1], [6.389, 3.117, 11.561], [4.53, 0.908, 10.331], [1.021, 7.774, 11.187], [1.226, 7.245, 8.189], [0.24, 4.218, 8.174], [0.25, 2.807, 11.704], [5.361, 7.169, 6.672], [0.87, 9.965, 8.013], [9.397, 2.346, 5.067], [8.658, 8.321, 12.493], [9.128, 10.483, 9.408], [4.699, 8.564, 6.286], [7.954, 2.695, 11.126], [9.644, 3.925, 5.469], [10.428, 0.563, 8.688], [2.11, 8.94, 11.534], [8.246, 8.027, 9.091], [4.219, 6.012, 6.605], [7.773, 5.666, 7.7], [6.551, 6.678, 5.68], [1.584, 2.223, 10.917], [5.439, 3.388, 10.281], [9.972, 3.727, 9.496], [0.819, 9.331, 6.512], [5.461, 2.064, 12.433], [2.749, 7.837, 8.028], [1.814, 3.294, 5.947], [9.424, 4.344, 15.674], [2.65, 1.59, 11.989], [3.707, 4.66, 16.198], [6.606, 4.536, 12.352], [3.221, 5.985, 12.045], [6.019, 4.172, 6.335], [0.948, 5.666, 8.286], [7.955, 9.466, 9.803], [6.551, 10.071, 9.276], [9.992, 1.498, 7.434], [10.15, 8.014, 11.979], [1.41, 1.772, 5.537], [3.995, 4.009, 9.856], [2.364, 9.515, 6.062], [7.235, 5.285, 6.19], [3.965, 7.371, 12.503], [2.554, 3.316, 10.193], [0.682, 7.784, 9.616], [9.43, 3.485, 11.012], [7.636, 5.631, 11.723], [4.112, 3.984, 8.253], [5.928, 7.349, 8.2], [10.37, 1.303, 5.853], [7.116, 5.979, 10.225], [0.913, 1.238, 9.804], [1.483, 3.366, 7.545], [7.929, 9.302, 11.423], [4.532, 8.794, 10.402], [9.112, 4.941, 11.651], [3.921, 5.419, 10.684], [8.346, 4.826, 5.074], [11.833, 0.754, 18.379], [5.064, 4.424, 22.077], [12.063, -0.827, 22.074], [5.021, 9.04, 18.485], [8.563, 6.951, 21.887], [6.827, 2.98, 19.842], [8.546, 7.183, 15.513], [5.01, 7.337, 19.78], [6.96, 5.652, 20.195], [3.363, 0.481, 20.242], [9.816, 9.115, 16.134], [12.064, 2.95, 23.463], [3.243, 8.27, 20.068], [10.312, 1.656, 23.834], [10.257, 3.149, 19.854], [3.313, 0.286, 22.357], [10.463, 1.75, 16.454], [6.813, 6.908, 23.842], [5.064, 2.948, 23.46], [8.446, 5.863, 18.002], [6.815, 0.286, 22.357], [2.033, 6.118, 17.927], [1.947, 3.234, 17.954], [7.938, 1.823, 15.473], [5.062, 1.697, 21.874], [10.284, -0.578, 17.894], [6.728, 0.465, 20.181], [3.317, 4.096, 23.894], [5.063, -0.83, 22.071], [10.314, 5.542, 22.374], [3.313, 1.656, 23.828], [8.652, 0.596, 18.209], [3.441, 4.506, 18.481], [10.314, 9.353, 23.891], [12.064, 4.426, 22.081], [8.518, 6.973, 19.804], [12.063, 8.206, 23.47], [3.024, -0.7, 18.67], [5.125, 5.905, 18.383], [6.814, 1.655, 23.829], [12.056, 1.701, 21.876], [2.154, 1.705, 16.594], [6.814, 4.095, 23.892], [1.633, 7.023, 19.794], [12.055, 6.953, 21.888], [10.311, 6.91, 23.849], [1.866, -0.486, 16.459], [8.562, 1.699, 21.874], [5.071, 3.374, 18.12], [10.313, 0.289, 22.36], [8.695, 1.937, 19.782], [6.816, 5.538, 22.37], [8.565, 2.948, 23.462], [11.638, 8.688, 18.798], [6.83, 8.174, 20.028], [10.26, 0.582, 20.279], [7.029, -0.823, 18.666], [5.064, 8.204, 23.466], [8.566, 4.424, 22.079], [3.315, 9.351, 23.888], [11.934, 2.149, 19.824], [6.812, 9.351, 23.889], [3.311, 6.91, 23.841], [10.315, 4.097, 23.895], [6.694, 4.493, 18.51], [4.978, 1.844, 19.541], [8.564, 8.204, 23.468], [3.384, 3.074, 20.007], [3.314, 5.539, 22.371], [8.564, -0.829, 22.074], [5.061, 6.949, 21.886], [10.332, 6.179, 20.202], [2.787, 7.907, 16.642], [6.189, 1.044, 17.665], [2.753, 9.111, 15.973], [8.355, 5.655, 16.276], [2.596, 4.72, 14.989], [9.114, 2.73, 16.349], [8.8, 8.986, 13.956], [4.239, 10.137, 12.595], [9.048, 8.488, 15.232], [3.276, 1.274, 14.962], [8.893, 8.621, 18.734], [3.236, 5.73, 20.195], [1.699, 3.343, 15.155], [7.188, 9.55, 16.478], [3.232, 4.946, 13.302], [2.123, 6.721, 16.693], [8.407, 3.179, 17.836], [4.142, 0.256, 15.007], [3.811, 9.416, 15.186], [1.635, 6.14, 15.55], [6.851, 5.028, 16.238], [6.742, 0.621, 16.152], [5.506, 0.54, 14.988], [3.745, 1.037, 17.804]]}, "run_times": ["melt and quench of 2 cells with the learned potential PET-MAD, 64 runs (168 atoms): 3,073 to 8,856 s each on 4 vCPUs (AMD EPYC, Intel Xeon).", "r²SCAN relaxation, 128 runs (168 atoms): 133 to 904 s each on 16 vCPUs (AMD EPYC, Intel Xeon).", "HSE06 single point, 4 runs (168 atoms): 426 to 1,150 s each on 16 vCPUs (AMD EPYC, Intel Xeon)."]}